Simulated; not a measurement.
{"formula": "SrYIn2", "space_group": "P4/mmm", "property": "orbital make-up of the electronic states", "method": {"name": "r²SCAN, with Löwdin's projections of the states", "program": "our DFT code", "known_error": "In our tests on 61 crystals, our DFT code and VASP agreed within 0.05 eV on a centre and 1 point on a share nine times in ten, but another choice of orbitals often changes a share by 10 to 60% of itself, and typically moves a centre by 0.1 eV, or by 0.3 for an early metal's d and 0.7 for a metal's p."}, "notes": ["Our DFT code projects the states on free atoms' orbitals, made orthogonal by Löwdin's method, and our own script averages over energy, so counts and shares are approximate.", "A shell's centre is the mean energy of the middle 80% of its filled states, over all its element's atoms, and its marks are the means around their 10% and 90% points. Its count includes its share of the bonds, so a formally empty shell has one too.", "Energies are from the Fermi level, and states are counted down to −17 eV. A shell may have gaps between its marks, so its centre is a mean and needn't be a level. Weight in a distant band can pull a mark far out, and the centre too.", "Densities of states are of both spins, and are converged to about 5%, except beside narrow peaks and in dips. Those at the Fermi level are averaged over about 0.1 eV, so beside a steep edge they take in its tail.", "The rest of the states lies in shells that aren't named, such as most elements' outer s, or in no orbital, as between the atoms. Most metals' empty p shells aren't projected on, so their neighbours' counts and shares take in part of that weight.", "The empty d shell of Sr is projected on for the shares, and not for the counts.", "The d shells of Sr and Y are wide enough to take in part of the neighbours' states, so their weight in the filled states and at the Fermi level can be too high.", "These states are calculated without spin–orbit coupling, which would split In 5p."], "values": {"filled_shells": {"Y 4d": {"electrons_per_atom": 2.1, "centre_eV": -2.04, "lower_mark_eV": -5.5, "upper_mark_eV": -0.3}, "In 5s": {"electrons_per_atom": 1.4, "centre_eV": -5.51, "lower_mark_eV": -6.9, "upper_mark_eV": -2.7}, "In 5p": {"electrons_per_atom": 2.5, "centre_eV": -1.77, "lower_mark_eV": -4.5, "upper_mark_eV": -0.5}}, "states_at_the_fermi_level_per_eV_per_atom": 0.55, "mean_states_per_eV_per_atom_in_ranges_from_the_fermi_level": {"−1.5 to 0 eV": 0.56, "−0.3 to 0 eV": 0.53, "0 to 0.3 eV": 0.57, "0 to 1.5 eV": 0.81}, "shares_at_the_fermi_level_percent": {"In 5p": 38, "Y 4d": 34, "Sr 4d": 19, "In 5s": 5, "the rest": 4}, "states_at_the_fermi_level_per_eV_per_atom_of_its_element": {"Sr 4d": 0.42, "Y 4d": 0.75, "In 5s": 0.05, "In 5p": 0.42}}, "structure": {"cell": {"a": 3.903, "c": 7.805}, "sites": [["Sr", "1a", 0, 0, 0], ["Y", "1b", 0, 0, 0.5], ["In", "2h", 0.5, 0.5, 0.2788]], "relaxed_in": "r²SCAN", "starting_structure": "a calculated one from the Alexandria database"}, "ground_state": {"method": "r²SCAN", "program": "our DFT code", "energy_above_hull_meV_per_atom": 18, "magnetic_order": "none"}, "notes_on_the_results": {"notes": ["Within 1.5 eV of the Fermi level the density of states, per eV and atom and averaged over about 0.1 eV, is highest (1.31) at +1.20 eV. Within 1.5 eV of the Fermi level it is lowest (0.43) at −0.35 eV."]}, "run_times": {"this_property": ["Our DFT code, r²SCAN single point with density of states, 2 runs (4 atoms, 405 k-points, 2,601-point k-mesh for the density of states): 17 s each on 4 vCPUs (AMD EPYC).", "Of these, the runs added for the analysis of the shells (methods run: r²SCAN) used 68 vCPU-seconds.", "Of these, the runs added for the analysis of the Fermi level (methods run: r²SCAN) used 68 vCPU-seconds.", "A calculation may also rest on runs that weren't added for it."]}}